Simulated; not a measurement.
{"material": "amorphous In₇₀Hf₃₀ oxide", "nominal_atomic_percent": {"Hf": 11.32, "In": 26.42, "O": 62.26}, "how_its_cells_were_made": "The learned potential PET-MAD-S 1.6 cooled 6 melts of about 98 atoms (starting temperature 4300 to 4500 K) at 94 to 300 K/ps, with its pressure corrected to DFT's, to 45% of their starting temperature, and then to 300 K in a few ps. VASP, in r²SCAN+rVV10 without spin, then relaxed each glass's atoms and volume at 0 K. Springs kept the hot anions from pairing. So fast a quench leaves more disorder than a real glass has, and the composition may really crystallise or unmix.", "cells": 6, "density": {"method": "The volume that VASP's r²SCAN+rVV10 gave after the learned potential's quench.", "known_error": "It was 4% from the measured density (root mean square) in 45 oxide glasses and dense films.", "g_per_cm3": 7.61}, "thermal_conductivity": {"method": "Calculated by the harmonic theory of Allen and Feldman, in r²SCAN+rVV10 without spin, by our plane-wave PAW DFT code. That relaxed each cell's atoms again at its volume, to 0.003 eV/Å, and found its force constants by perturbation theory, at 500 eV and Γ. They were interpolated to 4×4×4 wavevectors, with the long-ranged forces of the Born charges. A mode's diffusivity sums its couplings to the others by the heat flux, and we gave that sum's delta function a Gaussian's standard deviation of 0.98 to 1 meV, which is four spacings of the lower half of the modes. The modes have Bose–Einstein statistics, and the structure is frozen at every temperature. Anharmonicity, the long free paths of sound waves, any electrons' heat and a film's interfaces are left out.", "known_error": "It usually reads low, and it failed its check on films. For about 55 bulk oxide glasses at room temperature, it gave a median 0.8 of the measured value, and 0.65 to 1.1 for eight in ten. About a quarter of those were measured as diffusivities, which we multiplied by our own heat capacities. For 19 oxide and nitride films the median was 0.8 too, but that range was 0.5 to 1.6, and it predicted the changes between one laboratory's films no better than assuming none. In–Zn and In–Ga–Zn oxides read 0.45 to 0.75, and no oxide of Hf or Zr could be checked. Other temperatures are nearly unchecked, and the cold values can be much lower still, as Si₃N₄'s was at 100 K.", "numerical_tests": "In tests on three to fourteen oxide cells each, other k-points, a higher cutoff or HSE06 moved the value at 300 K by under 2%. Twice the atoms moved Al₂O₃'s by 2%, and SiO₂'s by −1 ± 8%. VASP's force constants, with our own sum, agreed within 3% in two cells.", "at_300_k_w_per_m_k": 0.799, "its_standard_error_over_the_cells": 0.02, "by_cell_at_300_k_w_per_m_k": {"1": 0.832, "2": 0.717, "3": 0.823, "4": 0.801, "5": 0.826, "6": 0.795}, "thermal_diffusivity_at_300_k_mm2_per_s": 0.323, "by_temperature_w_per_m_k": {"100 K": 0.435, "150 K": 0.578, "200 K": 0.679, "250 K": 0.75, "300 K": 0.799, "400 K": 0.858, "500 K": 0.89, "600 K": 0.909}}, "minimum_thermal_conductivity": {"method": "Cahill and Pohl's formula, for comparison, with the speeds of sound from Voigt's averages of VASP's r²SCAN+rVV10 elastic constants. For those a learned potential proposed how the ions follow a strain.", "known_error": "For about 75 oxides and nitrides, the value at 300 K was a median 1.0 times the measured one, and 0.7 to 1.6 for eight in ten. Such cells' Young's moduli average about a fifth under the measured ones, so the speeds are probably a tenth low.", "longitudinal_and_transverse_speeds_km_per_s": [4.6, 2.34], "at_300_k_w_per_m_k": 0.84, "at_high_temperature_w_per_m_k": 0.92}, "thermodynamics": {"method": "Our harmonic sums over the same r²SCAN+rVV10 modes of our DFT code, at constant volume.", "known_error": "They weren't checked against measurements. They leave out anharmonicity, expansion, the glass transition and the configurational entropy.", "heat_capacity_j_per_g_k": {"100 K": 0.148, "150 K": 0.213, "200 K": 0.263, "250 K": 0.299, "300 K": 0.325, "400 K": 0.357, "500 K": 0.375, "600 K": 0.385}, "vibrational_entropy_at_300_k_j_per_k_and_mole_of_atoms": 22.3, "zero_point_energy_mev_per_atom": 61.6}, "vibrations": {"method": "Our sums over the same harmonic r²SCAN+rVV10 modes and Allen–Feldman diffusivities of our DFT code, with the cells pooled. A participation ratio is 1 where all atoms share a mode's energy equally.", "known_error": "They weren't checked against measurements. In four cells of various glasses, VASP's wavenumbers agreed within about 5 cm⁻¹ (root mean square). So small a cell describes the lowest band poorly, and overstates a localised mode's participation ratio.", "columns": ["per cent of the modes", "their mean diffusivity in mm²/s", "per cent of the conductivity at 300 K", "their mean participation ratio at Γ", "per cent of the infrared intensity at Γ, by the Born charges of every cell"], "by_wavenumber_per_cm": {"0 to 50": [2.3, 0.7, 6.4, 0.18, 0.3], "50 to 100": [10.0, 0.441, 17.1, 0.28, 1.3], "100 to 150": [11.7, 0.405, 18.1, 0.31, 2.1], "150 to 200": [9.9, 0.361, 13.2, 0.35, 4.5], "200 to 250": [8.7, 0.255, 7.9, 0.36, 6.9], "250 to 300": [6.9, 0.225, 5.3, 0.32, 10.4], "300 to 350": [6.5, 0.251, 5.3, 0.28, 12.5], "350 to 400": [6.5, 0.284, 5.6, 0.28, 16.1], "400 to 450": [6.7, 0.297, 5.6, 0.29, 14.3], "450 to 500": [6.9, 0.277, 5.0, 0.29, 10.4], "500 to 550": [6.6, 0.259, 4.1, 0.28, 7.1], "550 to 600": [5.6, 0.254, 3.1, 0.25, 5.0], "600 to 650": [4.5, 0.223, 2.0, 0.21, 4.3], "650 to 700": [3.5, 0.157, 1.0, 0.15, 2.2], "700 to 750": [2.6, 0.086, 0.3, 0.09, 1.8], "750 to 800": [1.0, 0.054, 0.1, 0.05, 0.7], "800 to 850": [0.1, 0.024, 0.0, 0.02, 0.1]}}, "dielectric_response": {"method": "Perturbation theory in r²SCAN+rVV10 by our DFT code, on a shifted 2×2×2 mesh, with the ions' part from the harmonic modes at Γ. One soft mode can dominate that part in a cell, so these are medians over every cell.", "known_error": "These weren't themselves checked against measurements. In 356 oxide cells both constants were a median 2% above those of a method in VASP, whose static constant erred by about 25% against measured oxides. That one was 1.6 to 1.8 times too high for five of nine films with much La or Zr, and only 0.4 to 0.6 of the four highest measured constants, those of Nb₂O₅, SrTa₂O₆, LaLuO₃ and a bismuth borate.", "electronic_dielectric_constant": 4.37, "static_dielectric_constant": 18.7, "mean_born_charges_e": {"Hf": 4.91, "In": 3.33, "O": -2.3}}, "notes_on_the_results": {"remarks": ["1 of the 6 melts showed Bragg peaks at first, and ended amorphous only when cooled again, faster."]}, "run_times": ["r²SCAN+rVV10 relaxation, perturbation theory with a field and Allen–Feldman sums in our DFT code, 6 runs (98 to 101 atoms): 586 to 724 s each on 16 vCPUs (AMD EPYC)."]}